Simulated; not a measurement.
{"material": "amorphous Al₂Mg₂O₅ on monolayer MoSe₂", "family": "amorphous insulators on monolayer channels", "design": {"channel": "MoSe2", "host": "Mg", "guest": "Al", "share": 0.5, "nitrogen": 0}, "what": "one periodic stack of amorphous Al₂Mg₂O₅ and monolayer MoSe₂, with two interfaces", "formula": "Al34Mg34Mo12H8O89Se24", "method": "A stack is periodic, with one perfect trigonal prismatic sheet of 12 formula units between the two faces of a film of the insulator. The film was melted and quenched alone by the learned potential PET-MAD, with every mass set to 25 u, and four hydrogens on each face, which extra anions balance (two H₂O in an oxide). Restraints kept it within 21 Å, the anions apart, and each hydrogen on an anion near its face. That potential, with D3's dispersion, laid the sheet on the film and set the stack's height. Then r²SCAN+rVV10 relaxed its atoms for up to about eight steps at Γ, and r²SCAN at one other k-point lined up the sheet and the film's middle by the potentials at their atoms. The insulator's edges are medians over 6 cells of the glass alone, which PET-MAD quenched and r²SCAN relaxed. They are from PBE0 with 1/ε∞ of exact exchange, in one snapshot of PET-MAD's zero-point and 300 K vibrations. The sheet is cut from the 2H crystal, as r²SCAN+rVV10 relaxes that. Its edges are the free sheet's in HSE06, each moved as spin–orbit coupling moves r²SCAN's. The code is our DFT code, but for the crystal, the spin–orbit shifts and the glass's ε∞, which are VASP's.", "check_against_measurements": {"summary": "This method failed its check, against 20 barriers for holes by photoemission on MoS₂ and WS₂ of one or more layers. A change of insulator was 1.31 eV off (root mean square), where 0.5 was allowed and predicting no change gives 1.28. The values were 1.0 eV off, and the worst, one each of TiO₂ and ZnO, 2.5 eV. Three changes of channel on silica were 0.95 eV off, against 0.57. Six conduction edges by internal photoemission were from 0.4 eV too low to 1.4 eV too high. These figures are from before hydrogen was tethered to the anions in the melt. The channel's gap, which the barrier for electrons subtracts, is unchecked, as are the density, the permittivity and the bonds.", "properties": {}}, "caveats": ["The barriers rest on the dipoles of the film's faces, which the potential and the assumed amount of hydrogen set, and the standard errors leave that out. The potential feels no long-range field, and nothing keeps a film unpolarised. So a stack's barriers are for the film's middle, between faces whose own can differ by 2 eV. An insulator that is grown on a sheet may meet it quite differently, and its screening of the sheet's gap isn't included.", "A stack has a gap if r²SCAN gives it over 0.3 eV at its one k-point. The others are averaged in, and the mean is unsound if they are the majority.", "By our own rule, a cell is partly crystallised if its cations' strongest Bragg peak is over half a perfect crystal's. Glassy ones have 0.15 to 0.4 of it, and some lie between.", "The hybrid's gaps of these glasses can miss those of real films by about 2 eV either way. Silica's is 9.9 eV against a measured 8.9 (Afanas'ev and Stesmans, 2000).", "The quick quench leaves defects in some films, such as molecules of water, or silicon with under four anions."], "this_stack": {"electron_barrier_ev": 2.083, "hole_barrier_ev": 2.715, "r2scan_gap_at_one_k_point_ev": 1.933}, "mean_of_all_stacks": {"electron_barrier_ev": 2.383, "hole_barrier_ev": 2.412, "percent_with_a_gap": 100.0}, "partly_crystallised": false, "strongest_bragg_peak_of_the_cations": 0.222, "closest_pair_across_without_hydrogen": {"atoms": "Se–O", "angstrom": 3.06}, "hydrogens_on_no_anion": 0, "oxygens_with_two_or_more_hydrogens": 1, "quench_ps": 14.7, "structure_from_learned_potential": {"lattice_angstrom": [[11.46, 0.0, 0.0], [-5.73, 9.924, 0.0], [0.0, 0.0, 25.959]], "sites_fractional": [["Mo", 0.1405, 0.667, 0.0632], ["Se", 0.8068, 0.3336, 0.0005], ["Se", 0.8057, 0.3326, 0.128], ["Mo", 0.3062, 0.0008, 0.0625], ["Se", 0.9732, 0.6669, 0.9998], ["Se", 0.9751, 0.6674, 0.1274], ["Mo", 0.1401, 0.1671, 0.0641], ["Se", 0.807, 0.833, 0.001], ["Se", 0.807, 0.833, 0.1284], ["Mo", 0.3079, 0.5008, 0.0637], ["Se", 0.9721, 0.1664, 0.0011], ["Se", 0.9736, 0.1669, 0.1284], ["Mo", 0.4735, 0.8323, 0.0637], ["Se", 0.1395, 0.4994, 0.0003], ["Se", 0.1401, 0.4997, 0.1268], ["Mo", 0.4733, 0.3339, 0.0639], ["Se", 0.138, 1.0, 0.0001], ["Se", 0.141, 0.0008, 0.1276], ["Mo", 0.6399, 0.6669, 0.0644], ["Se", 0.3065, 0.3333, 0.9999], ["Se", 0.3069, 0.334, 0.1277], ["Mo", 0.8066, 0.9994, 0.0649], ["Se", 0.4745, 0.6668, 0.9998], ["Se", 0.4732, 0.6671, 0.1279], ["Mo", 0.6398, 0.1673, 0.0644], ["Se", 0.3073, 0.8334, 0.9992], ["Se", 0.3078, 0.8362, 0.1257], ["Mo", 0.8074, 0.5002, 0.0643], ["Se", 0.4748, 0.1686, 0.9997], ["Se", 0.4711, 0.1656, 0.1268], ["Mo", 0.9736, 0.8334, 0.0643], ["Se", 0.6411, 0.501, 0.0005], ["Se", 0.64, 0.4997, 0.1279], ["Mo", 0.9726, 0.333, 0.0642], ["Se", 0.6399, 0.0011, 0.0017], ["Se", 0.6392, 0.9996, 0.1283], ["O", 0.6584, 0.6764, 0.3521], ["O", 0.4257, 0.14, 0.5882], ["O", 0.2606, 0.9272, 0.4721], ["O", 0.1907, 0.4974, 0.583], ["Al", 0.7765, 0.6309, 0.3247], ["Al", 0.0488, 0.0543, 0.5962], ["Al", 0.9137, 0.0572, 0.8651], ["Al", 0.7442, 0.1479, 0.3794], ["O", 0.4605, 0.5846, 0.7296], ["O", 0.1627, 0.1227, 0.6484], ["O", 0.9264, 0.9226, 0.8381], ["O", 0.4042, 0.963, 0.6532], ["O", 0.8673, 0.9117, 0.3832], ["O", 0.3269, 0.2222, 0.5157], ["O", 0.372, 0.3624, 0.7855], ["O", 0.1814, 0.4363, 0.8735], ["O", 0.6679, 0.21, 0.6505], ["O", 0.8985, 0.4619, 0.4457], ["Mg", 0.2989, 0.065, 0.6536], ["O", 0.6388, 0.729, 0.4609], ["O", 0.4081, 0.8539, 0.7437], ["O", 0.9455, 0.6638, 0.6016], ["Al", 0.8225, 0.9177, 0.6802], ["Al", 0.3049, 0.4474, 0.7476], ["O", 0.4257, 0.4851, 0.2926], ["O", 0.2357, 0.7084, 0.856], ["Al", 0.2814, 0.139, 0.3565], ["O", 0.65, 0.9706, 0.3715], ["O", 0.1356, 0.7031, 0.4188], ["O", 0.1219, 0.3872, 0.4784], ["Mg", 0.0785, 0.1529, 0.7109], ["Al", 0.3622, 0.557, 0.5712], ["O", 0.3107, 0.3612, 0.4338], ["Al", 0.963, 0.6345, 0.4292], ["Mg", 0.0211, 0.7048, 0.6711], ["O", 0.5133, 0.9381, 0.4772], ["Al", 0.2491, 0.6546, 0.3815], ["O", 0.7856, 0.2282, 0.3172], ["O", 0.16, 0.9559, 0.3579], ["O", 0.3751, 0.1621, 0.4127], ["O", 0.2373, 0.6836, 0.2312], ["Mg", 0.7988, 0.3408, 0.5973], ["Mg", 0.5144, 0.3205, 0.5498], ["Mg", 0.0245, 0.373, 0.8131], ["Al", 0.2297, 0.7533, 0.4816], ["Al", 0.9053, 0.0452, 0.4255], ["Al", 0.5128, 0.6482, 0.3181], ["O", 0.1773, 0.6665, 0.6661], ["O", 0.3845, 0.9132, 0.3633], ["Mg", 0.5609, 0.6303, 0.6625], ["Al", 0.2326, 0.8604, 0.3275], ["O", 0.5398, 0.0111, 0.28], ["O", 0.9561, 0.347, 0.6359], ["O", 0.7243, 0.6701, 0.5556], ["O", 0.6066, 0.8147, 0.2895], ["Mg", 0.3102, 0.318, 0.6489], ["O", 0.0708, 0.2068, 0.5688], ["Mg", 0.5282, 0.5499, 0.7988], ["O", 0.9106, 0.1668, 0.8189], ["Mg", 0.2416, 0.3897, 0.3172], ["Mg", 0.4345, 0.0223, 0.4278], ["O", 0.3205, 0.6728, 0.4513], ["O", 0.6869, 0.4165, 0.5853], ["Mg", 0.111, 0.9404, 0.4383], ["Al", 0.2951, 0.504, 0.4531], ["O", 0.8775, 0.0831, 0.7105], ["Mg", 0.5787, 0.2497, 0.7101], ["O", 0.9326, 0.6327, 0.736], ["O", 0.6515, 0.818, 0.6854], ["O", 0.6965, 0.4791, 0.2933], ["O", 0.7831, 0.0231, 0.4678], ["O", 0.5738, 0.3781, 0.4755], ["Al", 0.7604, 0.5843, 0.7295], ["O", 0.4266, 0.4909, 0.6166], ["Al", 0.5056, 0.0174, 0.7757], ["Al", 0.4385, 0.0902, 0.2662], ["O", 0.8893, 0.041, 0.2954], ["O", 0.8951, 0.94, 0.6216], ["Al", 0.4062, 0.2925, 0.4558], ["Mg", 0.3131, 0.8994, 0.8548], ["Al", 0.5321, 0.0837, 0.6148], ["O", 0.0846, 0.613, 0.5137], ["O", 0.6635, 0.1902, 0.4273], ["O", 0.7049, 0.9021, 0.7894], ["O", 0.7216, 0.61, 0.6665], ["Mg", 0.9378, 0.7834, 0.5405], ["O", 0.7536, 0.9716, 0.8959], ["Mg", 0.6096, 0.8701, 0.4372], ["O", 0.8729, 0.7957, 0.298], ["Al", 0.0365, 0.3365, 0.5794], ["O", 0.1718, 0.0929, 0.7644], ["Al", 0.5876, 0.6639, 0.5207], ["Al", 0.2977, 0.829, 0.6922], ["Mg", 0.0636, 0.6695, 0.826], ["Mg", 0.151, 0.6535, 0.5849], ["O", 0.6836, 0.4146, 0.7454], ["O", 0.4025, 0.2441, 0.6923], ["O", 0.168, 0.198, 0.3439], ["Al", 0.9323, 0.2069, 0.3112], ["O", 0.2123, 0.5078, 0.7798], ["O", 0.9415, 0.3511, 0.7397], ["Mg", 0.7431, 0.3446, 0.27], ["O", 0.3065, 0.8057, 0.5494], ["Mg", 0.0926, 0.4595, 0.6918], ["Mg", 0.6941, 0.109, 0.4966], ["O", 0.4653, 0.6656, 0.8345], ["O", 0.6705, 0.1147, 0.7495], ["O", 0.3919, 0.1878, 0.3059], ["O", 0.0818, 0.1407, 0.8877], ["Mg", 0.2823, 0.0338, 0.5346], ["Mg", 0.0895, 0.5351, 0.2752], ["Mg", 0.0182, 0.9834, 0.3234], ["Mg", 0.1226, 0.2828, 0.4046], ["Mg", 0.8556, 0.4426, 0.7692], ["O", 0.0697, 0.3558, 0.2893], ["Al", 0.0044, 0.4464, 0.4897], ["O", 0.2131, 0.4802, 0.3833], ["Mg", 0.1295, 0.0173, 0.8478], ["Mg", 0.5305, 0.7785, 0.7435], ["Al", 0.7687, 0.8694, 0.3187], ["O", 0.4413, 0.1258, 0.7681], ["Al", 0.7934, 0.079, 0.7705], ["O", 0.8291, 0.6003, 0.3859], ["O", 0.922, 0.1862, 0.3853], ["Al", 0.5105, 0.8834, 0.3287], ["O", 0.1276, 0.8597, 0.8092], ["Al", 0.3512, 0.2104, 0.7583], ["O", 0.5015, 0.964, 0.8386], ["O", 0.1724, 0.8859, 0.6976], ["Al", 0.7635, 0.5837, 0.6031], ["Mg", 0.5842, 0.8588, 0.8543], ["O", 0.0696, 0.0996, 0.4473], ["O", 0.1665, 0.6828, 0.3254], ["O", 0.6016, 0.0316, 0.5669], ["O", 0.2839, 0.0369, 0.8839], ["Al", 0.2859, 0.5944, 0.8393], ["O", 0.9192, 0.4768, 0.2414], ["Mg", 0.5088, 0.3683, 0.2754], ["Al", 0.4798, 0.8714, 0.5405], ["O", 0.094, 0.9636, 0.5545], ["Mg", 0.1636, 0.2331, 0.5024], ["O", 0.9476, 0.7646, 0.4638], ["O", 0.7173, 0.6603, 0.7815], ["O", 0.503, 0.7339, 0.562], ["Mg", 0.7091, 0.3808, 0.4315], ["O", 0.5641, 0.24, 0.2372], ["Al", 0.8171, 0.8337, 0.7882], ["O", 0.9023, 0.3252, 0.5376], ["O", 0.9243, 0.8838, 0.7316], ["Mg", 0.7779, 0.7309, 0.4197], ["O", 0.415, 0.7078, 0.3502], ["O", 0.9484, 0.4846, 0.8321], ["O", 0.4092, 0.5239, 0.5107], ["O", 0.1949, 0.3508, 0.6985], ["Mg", 0.8241, 0.2215, 0.6878], ["Al", 0.0929, 0.9128, 0.7505], ["O", 0.2863, 0.931, 0.2655], ["H", 0.6348, 0.0641, 0.2725], ["H", 0.2514, 0.6848, 0.1946], ["H", 0.908, 0.5471, 0.2262], ["H", 0.2603, 0.7776, 0.241], ["H", 0.3365, 0.1, 0.91], ["H", 0.1562, 0.4483, 0.9077], ["H", 0.1331, 0.2385, 0.8883], ["H", 0.7363, 0.0071, 0.927]]}, "structure_after_r2scan": {"lattice_angstrom": [[11.46, 0.0, 0.0], [-5.73, 9.924, 0.0], [0.0, 0.0, 25.959]], "sites_fractional": [["Mo", 0.0853, 0.6412, 0.0692], ["Se", 0.7516, 0.308, 0.0059], ["Se", 0.752, 0.3071, 0.1344], ["Mo", 0.2504, 0.9745, 0.0688], ["Se", 0.9173, 0.6408, 0.0059], ["Se", 0.9194, 0.642, 0.1336], ["Mo", 0.085, 0.1409, 0.0699], ["Se", 0.7518, 0.8076, 0.0061], ["Se", 0.7522, 0.808, 0.1346], ["Mo", 0.2513, 0.4738, 0.0693], ["Se", 0.9181, 0.1413, 0.0065], ["Se", 0.9182, 0.1412, 0.1342], ["Mo", 0.4176, 0.8082, 0.0693], ["Se", 0.0846, 0.474, 0.0053], ["Se", 0.0856, 0.4749, 0.1334], ["Mo", 0.4183, 0.3083, 0.0703], ["Se", 0.0833, 0.9741, 0.0054], ["Se", 0.0854, 0.9747, 0.134], ["Mo", 0.5866, 0.6413, 0.07], ["Se", 0.2518, 0.3071, 0.0058], ["Se", 0.251, 0.3079, 0.1341], ["Mo", 0.751, 0.9737, 0.0703], ["Se", 0.4193, 0.6413, 0.0056], ["Se", 0.4191, 0.6409, 0.1325], ["Mo", 0.5854, 0.1419, 0.0703], ["Se", 0.2513, 0.8079, 0.0048], ["Se", 0.2506, 0.8095, 0.1327], ["Mo", 0.7516, 0.4737, 0.0704], ["Se", 0.4195, 0.1429, 0.0062], ["Se", 0.4164, 0.1395, 0.1337], ["Mo", 0.9181, 0.8083, 0.07], ["Se", 0.5856, 0.4743, 0.0062], ["Se", 0.5852, 0.4741, 0.1346], ["Mo", 0.9183, 0.3083, 0.0698], ["Se", 0.5848, 0.9754, 0.0063], ["Se", 0.5838, 0.974, 0.1343], ["O", 0.6728, 0.6821, 0.3503], ["O", 0.4369, 0.1489, 0.5864], ["O", 0.2752, 0.9341, 0.4705], ["O", 0.2056, 0.5049, 0.5817], ["Al", 0.7905, 0.6364, 0.3229], ["Al", 0.0587, 0.0598, 0.5949], ["Al", 0.91, 0.0562, 0.8673], ["Al", 0.7613, 0.1555, 0.3768], ["O", 0.4696, 0.5909, 0.7284], ["O", 0.1728, 0.1296, 0.6467], ["O", 0.9233, 0.9219, 0.8404], ["O", 0.4137, 0.9718, 0.652], ["O", 0.883, 0.9181, 0.3808], ["O", 0.3391, 0.2307, 0.5127], ["O", 0.3806, 0.3688, 0.7842], ["O", 0.1859, 0.444, 0.8729], ["O", 0.6782, 0.2161, 0.6492], ["O", 0.9143, 0.4684, 0.444], ["Mg", 0.3076, 0.0716, 0.6514], ["O", 0.6566, 0.7387, 0.4597], ["O", 0.4175, 0.8615, 0.7425], ["O", 0.959, 0.6683, 0.6012], ["Al", 0.832, 0.9228, 0.6798], ["Al", 0.3144, 0.4531, 0.7459], ["O", 0.4415, 0.4934, 0.2891], ["O", 0.2347, 0.7106, 0.8492], ["Al", 0.298, 0.1467, 0.3535], ["O", 0.6677, 0.9782, 0.3689], ["O", 0.1508, 0.7104, 0.4164], ["O", 0.1385, 0.3944, 0.4755], ["Mg", 0.0872, 0.1622, 0.7083], ["Al", 0.3773, 0.5645, 0.5693], ["O", 0.3324, 0.3745, 0.4288], ["Al", 0.9785, 0.6406, 0.4271], ["Mg", 0.0307, 0.7088, 0.6717], ["O", 0.5284, 0.9443, 0.4749], ["Al", 0.2634, 0.6621, 0.3789], ["O", 0.801, 0.233, 0.3136], ["O", 0.1773, 0.9636, 0.3539], ["O", 0.3883, 0.168, 0.4104], ["O", 0.2784, 0.6755, 0.2342], ["Mg", 0.8124, 0.3491, 0.5961], ["Mg", 0.5274, 0.3295, 0.5478], ["Mg", 0.0307, 0.3746, 0.8142], ["Al", 0.2443, 0.7599, 0.4797], ["Al", 0.9219, 0.0528, 0.4226], ["Al", 0.5273, 0.655, 0.3163], ["O", 0.1883, 0.6734, 0.666], ["O", 0.4005, 0.9208, 0.3605], ["Mg", 0.574, 0.6351, 0.6621], ["Al", 0.2506, 0.8689, 0.3235], ["O", 0.5623, 0.0243, 0.279], ["O", 0.9686, 0.3539, 0.6361], ["O", 0.7396, 0.6769, 0.5542], ["O", 0.6216, 0.8204, 0.2871], ["Mg", 0.3209, 0.3249, 0.6468], ["O", 0.083, 0.214, 0.5678], ["Mg", 0.536, 0.5553, 0.7984], ["O", 0.913, 0.1682, 0.821], ["Mg", 0.257, 0.3959, 0.3138], ["Mg", 0.4481, 0.0284, 0.4254], ["O", 0.3347, 0.6793, 0.4489], ["O", 0.6992, 0.4233, 0.5843], ["Mg", 0.1274, 0.9469, 0.4347], ["Al", 0.3124, 0.5125, 0.4504], ["O", 0.8849, 0.0869, 0.7105], ["Mg", 0.585, 0.2532, 0.7083], ["O", 0.9438, 0.6314, 0.7377], ["O", 0.6614, 0.8224, 0.6846], ["O", 0.7119, 0.4855, 0.2909], ["O", 0.8004, 0.0335, 0.4649], ["O", 0.588, 0.3817, 0.4736], ["Al", 0.7721, 0.5876, 0.7299], ["O", 0.4413, 0.4977, 0.6149], ["Al", 0.5119, 0.0235, 0.7757], ["Al", 0.4581, 0.0987, 0.2638], ["O", 0.9045, 0.0456, 0.2923], ["O", 0.9055, 0.9505, 0.6214], ["Al", 0.4207, 0.3002, 0.453], ["Mg", 0.3109, 0.9, 0.8517], ["Al", 0.5421, 0.0911, 0.6128], ["O", 0.0987, 0.6211, 0.512], ["O", 0.6799, 0.1977, 0.4243], ["O", 0.7107, 0.9073, 0.7888], ["O", 0.7375, 0.6169, 0.6664], ["Mg", 0.9542, 0.7869, 0.5381], ["O", 0.7491, 0.9731, 0.8978], ["Mg", 0.6269, 0.8783, 0.435], ["O", 0.8869, 0.8002, 0.2954], ["Al", 0.0511, 0.345, 0.5798], ["O", 0.1787, 0.103, 0.7618], ["Al", 0.6034, 0.6721, 0.5192], ["Al", 0.3073, 0.8375, 0.6911], ["Mg", 0.0626, 0.6691, 0.816], ["Mg", 0.1643, 0.6604, 0.5837], ["O", 0.6895, 0.417, 0.7445], ["O", 0.4113, 0.25, 0.691], ["O", 0.1842, 0.2049, 0.3407], ["Al", 0.9482, 0.2117, 0.3079], ["O", 0.217, 0.5093, 0.7773], ["O", 0.9463, 0.3474, 0.7403], ["Mg", 0.7605, 0.3533, 0.2668], ["O", 0.321, 0.8109, 0.5476], ["Mg", 0.1008, 0.4648, 0.6944], ["Mg", 0.7074, 0.1151, 0.494], ["O", 0.4689, 0.669, 0.8333], ["O", 0.6771, 0.1211, 0.75], ["O", 0.411, 0.1959, 0.3036], ["O", 0.0749, 0.1343, 0.8929], ["Mg", 0.2944, 0.0428, 0.5323], ["Mg", 0.1067, 0.5394, 0.2739], ["Mg", 0.034, 0.9891, 0.3196], ["Mg", 0.1401, 0.2915, 0.4018], ["Mg", 0.853, 0.4313, 0.7708], ["O", 0.0848, 0.3591, 0.2846], ["Al", 0.0213, 0.4542, 0.4881], ["O", 0.2255, 0.4875, 0.3794], ["Mg", 0.1222, 0.0089, 0.8527], ["Mg", 0.5391, 0.7851, 0.7416], ["Al", 0.7839, 0.8755, 0.3161], ["O", 0.4454, 0.1298, 0.768], ["Al", 0.8015, 0.0861, 0.7702], ["O", 0.8433, 0.6055, 0.384], ["O", 0.9385, 0.1928, 0.3816], ["Al", 0.5274, 0.8915, 0.3265], ["O", 0.1292, 0.8663, 0.808], ["Al", 0.3583, 0.2167, 0.7569], ["O", 0.5021, 0.9678, 0.8384], ["O", 0.1807, 0.8923, 0.6972], ["Al", 0.7772, 0.5908, 0.6022], ["Mg", 0.5849, 0.8622, 0.8532], ["O", 0.0863, 0.1082, 0.4444], ["O", 0.1809, 0.6914, 0.3223], ["O", 0.6127, 0.0403, 0.5648], ["O", 0.2724, 0.0214, 0.8894], ["Al", 0.2894, 0.5989, 0.8365], ["O", 0.9381, 0.4905, 0.2399], ["Mg", 0.5248, 0.3767, 0.2726], ["Al", 0.4939, 0.8783, 0.5385], ["O", 0.1063, 0.9694, 0.5539], ["Mg", 0.1743, 0.2391, 0.5012], ["O", 0.9638, 0.7714, 0.4613], ["O", 0.726, 0.6637, 0.781], ["O", 0.5183, 0.7417, 0.5603], ["Mg", 0.7247, 0.3883, 0.429], ["O", 0.5802, 0.2482, 0.233], ["Al", 0.8223, 0.8374, 0.7879], ["O", 0.9209, 0.3368, 0.5373], ["O", 0.931, 0.8874, 0.7317], ["Mg", 0.7932, 0.7376, 0.4179], ["O", 0.4306, 0.716, 0.3482], ["O", 0.9527, 0.4848, 0.8319], ["O", 0.425, 0.5316, 0.5087], ["O", 0.2058, 0.3584, 0.6963], ["Mg", 0.8327, 0.2243, 0.686], ["Al", 0.1028, 0.9253, 0.7494], ["O", 0.3085, 0.9388, 0.2617], ["H", 0.6591, 0.0863, 0.278], ["H", 0.341, 0.6759, 0.209], ["H", 0.9256, 0.565, 0.2308], ["H", 0.2981, 0.7694, 0.2394], ["H", 0.326, 0.0829, 0.916], ["H", 0.1542, 0.4608, 0.905], ["H", 0.1293, 0.2313, 0.8954], ["H", 0.7308, 0.0131, 0.9272]]}, "definitions": "The barrier for holes is the channel's valence edge less the insulator's, and that for electrons is the insulator's conduction edge less the channel's. By our own rule, the glass's valence edge passes over one filled level for every 20 anions, which in oxides usually puts it 0.2 to 0.7 eV under the highest, and with nitrogen can put it further. Its conduction edge passes over up to as many empty levels that are spread over fewer than ten atoms.", "run_times": ["r²SCAN and HSE06 on the channel in our DFT code, 2 runs (3 to 12 atoms): 10 to 58 s each on 16 vCPUs (AMD EPYC).", "melt, quench and vibrations of the glass with PET-MAD, 6 runs (126 atoms): 1,269 to 2,663 s each on 4 vCPUs (AMD EPYC, Intel Xeon).", "r²SCAN relaxation of the glass in our DFT code, 6 runs (126 atoms): 90 to 244 s each on 16 vCPUs (AMD EPYC, Intel Xeon).", "levels of the glass in our DFT code, once with HSE06 and twice with dielectric-dependent PBE0, 6 runs (126 atoms): 185 to 324 s each on 16 vCPUs (AMD EPYC).", "melt and quench of the film with PET-MAD, 16 runs (165 atoms): 1,434 to 2,857 s each on 4 vCPUs (AMD EPYC, Intel Xeon).", "relaxation of the sheet on the film with PET-MAD and D3, 16 runs (201 atoms): 438 to 733 s each on 4 vCPUs (AMD EPYC, Intel Xeon).", "r²SCAN+rVV10 relaxation of the stack in our DFT code, 16 runs (201 atoms): 74 to 218 s each on 16 vCPUs (AMD EPYC, Intel Xeon)."]}